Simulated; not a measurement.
{"formula": "V2CoIrSi2", "space_group": "Pm", "property": "elastic stiffness", "method": {"name": "r²SCAN, from the stresses under strains of about 1% with the atoms relaxed, at 0 K", "program": "dft", "known_error": "In our tests of r²SCAN on semiconductors and insulators without moments, the bulk modulus was typically 6% from the measured one (167 crystals), and the shear modulus 4%, mostly too high (57)."}, "notes": ["The constants are the independent ones, in Voigt's notation, with x along a and y in the plane of a and b.", "The first three moduli are a polycrystal's, as Hill's means of Reuss's and Voigt's bounds, and they give the sound speeds and the Debye temperature. The hydrostatic bulk modulus is a single crystal's, in the limit of zero pressure. The minimum conductivity is Cahill's estimate of what vibrations alone would carry in the same solid fully disordered, at high temperature, and isn't the crystal's.", "An elastically stable crystal can still have unstable vibrations.", "The values leave out spin–orbit coupling.", "The remaining notes are on the crystal's structure and ground state.", "r²SCAN puts the magnetic metals Cr, Fe and Co too low in energy beside many of their compounds, so one that has been made can seem unstable, most of all where that element is among its competing phases.", "In an intermetallic compound, boride, carbide or silicide of a transition metal, the gap in r²SCAN can be too wide as well as too narrow."], "structure": {"cell": {"a": 6.819, "b": 3.918, "c": 13.028, "beta": 99.68}, "sites": [["V", "1a", 0, 0, 0], ["V", "1a", 0.237, 0, 0.749], ["V", "1a", 0.4857, 0, 0.5031], ["V", "1a", 0.7448, 0, 0.2402], ["V", "1b", 0.0113, 0.5, 0.5061], ["V", "1b", 0.2445, 0.5, 0.2396], ["V", "1b", 0.5037, 0.5, 0.0068], ["V", "1b", 0.7666, 0.5, 0.7592], ["Co", "1a", 0.1857, 0, 0.5662], ["Co", "1a", 0.6882, 0, 0.0617], ["Co", "1a", 0.9418, 0, 0.8177], ["Co", "1b", 0.1859, 0.5, 0.06], ["Ir", "1a", 0.4328, 0, 0.3093], ["Ir", "1b", 0.4384, 0.5, 0.8161], ["Ir", "1b", 0.688, 0.5, 0.5677], ["Ir", "1b", 0.936, 0.5, 0.3109], ["Si", "1a", 0.1239, 0, 0.3822], ["Si", "1a", 0.3704, 0, 0.1169], ["Si", "1a", 0.6366, 0, 0.8806], ["Si", "1a", 0.8835, 0, 0.632], ["Si", "1b", 0.1209, 0.5, 0.8795], ["Si", "1b", 0.3656, 0.5, 0.6264], ["Si", "1b", 0.624, 0.5, 0.3777], ["Si", "1b", 0.8737, 0.5, 0.1176]], "relaxed_in": "r²SCAN", "starting_structure": "a calculated one from the Open Quantum Materials Database"}, "values": {"bulk_modulus_GPa": 211, "shear_modulus_GPa": 98.9, "young_modulus_GPa": 257, "poisson_ratio": 0.3, "elastically_stable": true, "elastic_constants_GPa": {"C11": 351, "C12": 148, "C13": 137, "C22": 341, "C23": 135, "C33": 368, "C44": 94.5, "C55": 93.3, "C66": 102, "C15": -16.1, "C25": 20.2, "C35": 3.1, "C46": 17.5}, "density_g_per_cm3": 7.92, "hydrostatic_bulk_modulus_GPa": 211, "bulk_modulus_bounds_GPa": [211, 211], "shear_modulus_bounds_GPa": [97.2, 101], "universal_anisotropy_index": 0.17, "bulk_over_shear_modulus": 2.13, "young_moduli_along_x_y_z_GPa": [261, 253, 293], "linear_compressibilities_along_x_y_z_per_TPa": [1.55, 1.66, 1.53], "longitudinal_sound_speed_km_per_s": 6.58, "transverse_sound_speed_km_per_s": 3.53, "mean_sound_speed_km_per_s": 3.95, "debye_temperature_K": 484, "minimum_lattice_thermal_conductivity_W_per_m_K": 1.3}, "ground_state": {"method": "r²SCAN", "program": "dft", "energy_above_hull_meV_per_atom": 65, "magnetic_order": "none"}, "run_times": {"this_property": ["r²SCAN relaxation in a fixed cell for the elastic constants, 8 runs (24 atoms, 162 k-points, 4 steps): 63 s to 6.1 min each on 16 vCPUs, summing to 22 min."]}}